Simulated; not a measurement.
{"formula": "Au6ZnIn", "space_group": "P4/mmm", "property": "Bader charges", "method": {"name": "r²SCAN, with Bader's analysis of the density", "program": "our DFT code", "known_error": "In our tests on over 100 crystals, our DFT code's and VASP's mean charges of an element differed by 0.01 e in the median, and by about 0.3 e at most, in perchlorates, where our DFT code's match a calculation with all the electrons."}, "notes": ["Sites are numbered by element in the order of the structure's list, and are given only where an element's atoms differ by 0.05 e or more.", "A Bader charge is not an oxidation state: in a salt it's usually smaller, and in an alloy it also counts how the atoms share the space.", "Our own script averages the atoms' charges, and gives any maximum of the density on a bond between two like atoms of a non-metal or metalloid to those atoms.", "Electrons between the atoms, as in an electride, count as an atom's unless the density has a maximum there.", "The values leave out spin–orbit coupling."], "structure": {"cell": {"a": 4.113, "c": 8.296}, "sites": [["Au", "1a", 0, 0, 0], ["Au", "1b", 0, 0, 0.5], ["Au", "4i", 0, 0.5, 0.2393], ["Zn", "1c", 0.5, 0.5, 0], ["In", "1d", 0.5, 0.5, 0.5]], "relaxed_in": "r²SCAN", "starting_structure": "a calculated one from the Alexandria database"}, "values": {"mean_charges_e": {"Au": -0.27, "Zn": 0.7, "In": 0.91}, "charges_of_unlike_sites_e": {"Au1": -0.21, "Au2": -0.35, "Au3": -0.26}, "mean_basin_volumes_Å3": {"Au": 18.9, "Zn": 11.7, "In": 15.4}}, "ground_state": {"method": "r²SCAN", "program": "our DFT code", "energy_above_hull_meV_per_atom": 32, "magnetic_order": "none"}, "run_times": {"this_property": ["Our DFT code, r²SCAN single point with Bader charges (8 atoms, 648 k-points): 15 s on 4 vCPUs (AMD EPYC)."]}}